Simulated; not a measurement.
{"formula": "RbSrScF6", "space_group": "Imma", "property": "effective masses", "method": {"name": "r²SCAN without spin–orbit coupling or phonons, as the bare bands' conductivity masses, averaged over each edge's carriers at 300 K", "program": "The DFT code and BoltzTraP2 26.3.1", "known_error": "We have no test on bands as narrow as its holes', whose masses depend strongly on the functional, and whose real carriers often hop as small polarons, while in our tests the electrons' masses of 12 semiconductors were 8% off HSE06's."}, "notes": ["A carrier's mass is the harmonic mean over directions.", "The distance to the next band is the least at one k-point, among the states within 0.1 eV of the edge.", "A density-of-states mass gives the effective density of states at 300 K, and can lie under the conductivity mass where a band isn't parabolic.", "Values are capped at 50 mₑ. A heavier mass is only rough, and the interpolation's noise can make it far too light.", "Coordinates of k are in the reciprocal axes of the conventional cell.", "The remaining notes are on the crystal's structure and ground state.", "The gap of a halide in r²SCAN is typically 25 to 35% too narrow, by our tests."], "structure": {"cell": {"a": 7.651, "b": 7.917, "c": 10.476}, "sites": [["Rb", "4e", 0, 0.25, 0.5973], ["Sr", "4a", 0, 0, 0], ["Sc", "4c", 0.25, 0.25, 0.25], ["F", "4e", 0, 0.25, 0.1794], ["F", "4e", 0, 0.25, 0.8778], ["F", "16j", 0.216, 0.0729, 0.382]], "relaxed_in": "r²SCAN", "starting_structure": "a calculated one from the Alexandria database"}, "values": {"electron_mass_mₑ": 2.5, "electron_masses_by_direction_mₑ": {"along a": 1.7, "along c": 2.9, "along b": 3.9}, "electron_density_of_states_mass_mₑ": 2.1, "effective_density_of_conduction_states_at_300_K_per_cm3": 7.5e+19, "conduction_bottom_at": "Γ", "distance_to_the_next_conduction_band_eV": 0.12, "hole_mass_mₑ": 6.8, "hole_masses_by_direction_mₑ": {"along b": 2.3, "along c": "over 50", "along a": "over 50"}, "hole_density_of_states_mass_mₑ": 16, "effective_density_of_valence_states_at_300_K_per_cm3": 1.6e+21, "valence_top_at": "zone-boundary point k = (0, 0, 1)", "distance_to_the_next_valence_band_eV": 0.04}, "ground_state": {"method": "r²SCAN", "program": "dft", "energy_above_hull_meV_per_atom": 69, "magnetic_order": "none"}, "notes_on_the_results": {"notes": ["The valence band comes within 0.02 eV of its top at Γ too.", "Holes, whose edge lies at the zone-boundary point k = (0, 0, 1): 2.27 mₑ along b, 2100 along c and 2900 along a, with a harmonic mean of 6.81. Their band comes within 0.02 eV of that edge at Γ, where the gap counts as direct. Their density-of-states mass, with all bands and valleys, is 16.2 mₑ. At the edge's own wavevector, the next band lies 0.17 eV lower. Among the states within 0.1 eV of the edge, that vertical distance falls to about 0.04 eV."]}, "run_times": {"this_property": ["r²SCAN single point with band energies, 4 runs (18 atoms, 3×3×3 k-mesh): from 8 s (bands at 38 k-points) to 21 s (bands at 238 k-points) on 16 vCPUs, summing to 57 s.", "r²SCAN single point with band energies, 2 runs (18 atoms, 3×3×3 k-mesh): 5 s (bands at 1 k-point) and 11 s (bands at 29 k-points) on 4 vCPUs (AMD EPYC).", "BoltzTraP2, band interpolation and Boltzmann transport (18 atoms, 12 bands, 269 irreducible k-points): 7 s on 4 vCPUs (AMD EPYC).", "Together these used 17 vCPU-minutes."]}}